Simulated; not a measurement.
{"material": "amorphous Zr₅₄Y₂₆Mg₁₁Nb₉ oxide", "family": "amorphous high-κ oxides", "design": {"base": "Zr", "second": "Y", "second_percent": 26, "third": "Nb", "third_percent": 9, "fourth": "Mg", "fourth_percent": 11, "nitrogen": 0}, "nominal_atomic_percent": {"Mg": 3.92, "Nb": 3.21, "O": 64.35, "Y": 9.27, "Zr": 19.25}, "method": "The learned potential PET-MAD-S 1.6 cooled 6 melts of about 99 atoms (starting temperature 3600 to 4000 K) at 80 to 88 K/ps, with its pressure corrected to DFT's, to 45% of their starting temperature, and then to 300 K in a few ps. r²SCAN+rVV10 then relaxed each glass's atoms and volume at 0 K. Springs kept the hot anions from pairing. So fast a quench leaves more disorder than a real glass has, and the composition may really crystallise or unmix. VASP then calculated the cells in r²SCAN+rVV10 at one k-point, without spin. A cell counts as relaxed if no force is over 0.15 eV/Å. A learned potential proposes how the ions follow a strain or a field, and directions in which it slides are pinned. That can leave one cell's modulus a fifth too high. The moduli are Voigt's averages, an upper bound. Neighbours are counted within 1.32 times the cation's usual distance to its three nearest anions, and their means are over the cations. The mean bond length averages each kind of bond's median. The formation energy is from the elements' crystals and molecules, whose runs had their own cutoff and k-meshes, with no correction. The electrons' responses are plain r²SCAN's. The spectrum is of independent electrons on a finer mesh, with the empty bands raised by HSE06's shift. Tauc's line is fitted where α is 30,000 to 200,000 per cm, and no gap is given where it ends well below the cells' lowest transitions. The index is at 633 nm, from ε∞ in a finite field, with that spectrum's dispersion.", "check_against_measurements": {"summary": "Against measurements on dense films and bulk glasses of oxides and oxynitrides, this method's mean error, and its root-mean-square error in a change, were: density 1% low and 5% (45 cases); Young's modulus 18% low and 21% (29 cases); index 1% high and 3% (34 cases); dielectric constant κ 3% low and 37% (76 cases); Tauc gap 13% low and 23% (31 cases, and 1 with no value). Over amorphous materials of all sorts, they were 1% high and 2% for 50 bond lengths, and 1% high and 13% for 53 coordination numbers. No formation energy or thermal conductivity was compared.", "properties": {"density": {"bar": "met", "least_change_taken_as_resolved": "12%"}, "Young's modulus": {"bar": "missed, with an error in a change of 21% (23% among films), against a bar of 11% and 64% for predicting no change", "least_change_taken_as_resolved": "26%"}, "refractive index": {"bar": "missed, with an error in a change of 4.1% among films, against a bar of 3.5% and 19% for predicting no change", "least_change_taken_as_resolved": "7%"}, "dielectric constant κ": {"bar": "missed, with an error in a change of 37% (45% among films), against a bar of 15% and 90% for predicting no change", "least_change_taken_as_resolved": "57%"}, "Tauc gap": {"bar": "missed, with an error in a change of 23%, against a bar of 9% and 39% for predicting no change", "least_change_taken_as_resolved": "26%"}, "mean bond length": {"bar": "missed, with an error in a change of 2.7% among films, against a bar of 2% and 22% for predicting no change", "least_change_taken_as_resolved": "4%"}, "mean coordination number": {"bar": "missed, with an error in a change of 13% (15% among films), against a bar of 10% and 69% for predicting no change", "least_change_taken_as_resolved": "17%"}}}, "known_limit": "In the comparison with measurements, five of nine films with much La or Zr had a calculated κ of 1.6 to 1.8 times the measured one, though two of LaLuO₃ had a third too little. So a rise in κ that comes from adding either may not be real.", "density_g_per_cm3": {"mean": 5.268, "standard_error": 0.028, "cells": 6}, "youngs_modulus_gpa": {"mean": 134.998, "standard_error": 2.648, "cells": 6}, "refractive_index": {"mean": 2.126, "standard_error": 0.004, "cells": 4}, "static_dielectric_constant": {"mean": 24.325, "standard_error": 1.419, "cells": 4}, "tauc_gap_ev": {"mean": 4.729, "standard_error": 0.099, "cells": 4}, "mean_coordination": {"mean": 6.408, "standard_error": 0.031, "cells": 6}, "mean_bond_length_angstrom": {"mean": 2.166, "standard_error": 0.003, "cells": 6}, "formation_energy_ev_per_atom": {"mean": -3.598, "standard_error": 0.005, "cells": 6}, "reuss_lower_bound_on_youngs_modulus_gpa": 118.847, "neighbours": {"Mg": {"O": {"number": 5.261, "median_distance_angstrom": 2.047}}, "Nb": {"O": {"number": 5.895, "median_distance_angstrom": 1.983}}, "O": {"Mg": {"number": 0.318, "median_distance_angstrom": 2.047}, "Nb": {"number": 0.294, "median_distance_angstrom": 1.983}, "Y": {"number": 0.997, "median_distance_angstrom": 2.322}, "Zr": {"number": 1.94, "median_distance_angstrom": 2.132}}, "Y": {"O": {"number": 6.909, "median_distance_angstrom": 2.322}}, "Zr": {"O": {"number": 6.482, "median_distance_angstrom": 2.132}}}, "spectrum": {"note": "Near and below the gap it includes the defect states that so fast a quench leaves.", "photon_energy_ev": [3.7, 4.2, 4.7, 5.2, 5.7, 6.2, 6.7, 7.2, 7.7], "epsilon_2": [0.0, 0.0, 0.03, 0.325, 1.096, 2.349, 3.489, 4.532, 5.064]}, "notes_on_the_results": {"remarks": ["HSE06's highest filled and lowest empty levels at Γ, which may be a defect's, lie 4.72, 4.79, 4.56, 4.32 eV apart in the cells. It puts the six levels on each side of the gap 1.11 eV further apart, on average, than r²SCAN does.", "Tauc's line is fitted to the cells' mean r²SCAN spectrum of independent electrons, raised by that much, where α is 30,000 to 200,000 cm⁻¹. α first reaches 10,000 cm⁻¹ at 4.90 eV and 100,000 cm⁻¹ at 5.65 eV.", "The cells' own indices are 2.131, 2.115, 2.127, 2.131, and those cells' mean density is 5.307 g/cm³."]}, "run_times": ["melt and quench on the learned potential PET-MAD-S 1.6 (with VASP's single points, to correct its pressure), 6 runs (98 to 102 atoms): 4,869 to 6,818 s each on 4 vCPUs (AMD EPYC, Intel Xeon).", "r²SCAN+rVV10 relaxation in VASP, 6 runs (98 to 102 atoms): 230 to 1,681 s each on 16 vCPUs (AMD EPYC, Intel Xeon).", "r²SCAN response to a field in VASP, 4 runs (98 atoms): 1,162 to 2,359 s each on 16 vCPUs (AMD EPYC, Intel Xeon).", "r²SCAN+rVV10 force constants in VASP, 4 runs (98 atoms): 422 to 754 s each on 16 vCPUs (AMD EPYC, Intel Xeon).", "r²SCAN+rVV10 elastic constants in VASP, 6 runs (98 to 102 atoms): 835 to 1,465 s each on 16 vCPUs (AMD EPYC).", "HSE06 levels in VASP, 4 runs (98 atoms): 310 to 401 s each on 16 vCPUs (AMD EPYC).", "r²SCAN optical spectrum in VASP, 4 runs (98 atoms): 785 to 1,241 s each on 16 vCPUs (AMD EPYC)."]}